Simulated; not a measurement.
{"formula": "EuTiO3", "space_group": "Pm-3m", "property": "formation and cohesive energy", "units": {"formation energy": "eV per atom", "cohesive energy": "eV per atom"}, "notes": ["The measured volume is a single paper's, mostly at room temperature, and other papers' can differ from it by 1 or 2%.", "These energies are for 0 K, without zero-point motion, and without spin–orbit coupling unless their method names it.", "The starting structure is a measured one from the Crystallography Open Database, with 5 atoms in the primitive cell.", "Each ground state has the lowest of a few collinear magnetic orders, which needn't be the real crystal's.", "A method without structure_from relaxed the crystal itself. Its time sums all of its runs on this crystal, with any search of magnetic orders. A method with structure_from starts from that ground state, whose runs its time leaves out, and so does one with relaxed_again_from, which then relaxes the crystal by its own method. Runs on elements and free atoms, which many crystals share, are mostly left out too. Machines differ, so like runs' times can differ severalfold. K-points are counted before symmetry."], "notes_on_several_methods": [{"methods": ["LDA", "BLYP", "PBE", "PBEsol", "revPBE", "RPBE", "BEEF-vdW", "optB86b-vdW", "optB88-vdW", "PBE+D3", "rev-vdW-DF2", "revPBE+D3", "rVV10", "vdW-DF-cx", "vdW-DF2", "vdW-DF3-opt2", "LAK", "r²SCAN", "r²SCAN+D3", "r²SCAN+D4", "r²SCAN+rVV10"], "note": "The ground state's runs didn't search the filling of the open d or f shell, so a state of lower energy, perhaps with a gap, may have been missed."}], "calculated": {"the local density approximation": [{"method": "LDA", "program": "our DFT code", "notes": ["Its PAW files were made for PBE, and in tests two programs' LDA formation energies typically differed by 0.01 eV per atom, and by 0.02 in oxides."], "values": {"formation energy": -3.546}, "magnetic_order": "antiferromagnetic", "vCPU_hours": 0.2, "longest_run": "Our DFT code, LDA single point with band energies (10 atoms, 9×9×9 k-mesh, bands at 72 k-points, spin-polarised): 20 s on 4 vCPUs (Intel Xeon)"}], "GGAs": [{"method": "BLYP", "program": "our DFT code", "values": {"formation energy": -3.245}, "magnetic_order": "antiferromagnetic", "vCPU_hours": 0.24, "longest_run": "Our DFT code, BLYP single point with band energies (10 atoms, 9×9×9 k-mesh, bands at 72 k-points, spin-polarised): 22 s on 4 vCPUs (Intel Xeon)"}, {"method": "PBE", "program": "VASP 6.6.1", "values": {"formation energy": -3.14}, "magnetic_order": "antiferromagnetic, undecided"}, {"method": "PBE", "program": "our DFT code", "values": {"formation energy": -3.135}, "magnetic_order": "antiferromagnetic", "vCPU_hours": 0.23, "longest_run": "Our DFT code, PBE single point with band energies (10 atoms, 9×9×9 k-mesh, bands at 72 k-points, spin-polarised): 16 s on 4 vCPUs (Intel Xeon)"}, {"method": "PBEsol", "program": "our DFT code", "values": {"formation energy": -3.258}, "magnetic_order": "antiferromagnetic", "vCPU_hours": 0.21, "longest_run": "Our DFT code, PBEsol single point (20 atoms, 108 k-points, spin-polarised, light settings): 18 s on 4 vCPUs (Intel Xeon)"}, {"method": "PBEsol", "program": "VASP 6.6.1", "values": {"formation energy": -3.264}, "magnetic_order": "antiferromagnetic, undecided"}, {"method": "revPBE", "program": "our DFT code", "values": {"formation energy": -2.958}, "magnetic_order": "antiferromagnetic", "vCPU_hours": 0.21, "longest_run": "Our DFT code, revPBE single point with band energies (10 atoms, 9×9×9 k-mesh, bands at 72 k-points, spin-polarised): 20 s on 4 vCPUs (Intel Xeon)"}, {"method": "RPBE", "program": "our DFT code", "values": {"formation energy": -2.936}, "magnetic_order": "antiferromagnetic, undecided", "vCPU_hours": 0.2, "longest_run": "Our DFT code, RPBE single point with band energies (10 atoms, 9×9×9 k-mesh, bands at 72 k-points, spin-polarised): 15 s on 4 vCPUs (Intel Xeon)"}], "GGAs with dispersion forces": [{"method": "BEEF-vdW", "program": "VASP 6.6.1", "values": {"formation energy": -3.162}, "magnetic_order": "ferromagnetic, undecided"}, {"method": "optB86b-vdW", "program": "VASP 6.6.1", "values": {"formation energy": -3.385}, "magnetic_order": "antiferromagnetic, undecided"}, {"method": "optB88-vdW", "program": "VASP 6.6.1", "values": {"formation energy": -3.464}, "magnetic_order": "antiferromagnetic, undecided"}, {"method": "PBE+D3", "program": "our DFT code", "values": {"formation energy": -3.223}, "magnetic_order": "antiferromagnetic", "vCPU_hours": 0.23, "longest_run": "Our DFT code, PBE+D3 single point with band energies (10 atoms, 9×9×9 k-mesh, bands at 72 k-points, spin-polarised): 20 s on 4 vCPUs (Intel Xeon)"}, {"method": "rev-vdW-DF2", "program": "VASP 6.6.1", "values": {"formation energy": -3.365}, "magnetic_order": "antiferromagnetic, undecided"}, {"method": "revPBE+D3", "program": "our DFT code", "values": {"formation energy": -3.131}, "magnetic_order": "antiferromagnetic", "vCPU_hours": 0.18, "longest_run": "Our DFT code, revPBE+D3 single point with band energies (10 atoms, 9×9×9 k-mesh, bands at 72 k-points, spin-polarised): 17 s on 4 vCPUs (Intel Xeon)"}, {"method": "rVV10", "program": "VASP 6.6.1", "values": {"formation energy": -3.381}, "magnetic_order": "antiferromagnetic"}, {"method": "vdW-DF-cx", "program": "VASP 6.6.1", "values": {"formation energy": -3.338}, "magnetic_order": "antiferromagnetic, undecided"}, {"method": "vdW-DF2", "program": "VASP 6.6.1", "values": {"formation energy": -3.463}, "magnetic_order": "antiferromagnetic, undecided"}, {"method": "vdW-DF3-opt2", "program": "VASP 6.6.1", "values": {"formation energy": -3.404}, "magnetic_order": "antiferromagnetic, undecided"}], "meta-GGAs": [{"method": "LAK", "program": "VASP 6.6.1", "values": {"formation energy": -3.425}, "magnetic_order": "antiferromagnetic, undecided", "notes_on_the_results": {"notes": ["Its formation energy is from hcp Eu (space group P6_3/mmc, ferromagnetic in LAK; LAK puts this form 55 meV per atom lower than bcc Eu), ω-Ti (space group P6/mmm, ferrimagnetic in LAK, unlike the real metal; LAK puts this form 16 meV per atom lower than hcp Ti) and O₂ molecules."]}}, {"method": "r²SCAN", "program": "our DFT code", "values": {"formation energy": -3.452, "cohesive energy": 6.53}, "magnetic_order": "antiferromagnetic, undecided", "vCPU_hours": 0.36, "longest_run": "Our DFT code, r²SCAN single point (20 atoms, 108 k-points, spin-polarised, light settings): 23 s on 4 vCPUs (Intel Xeon)", "notes_on_the_results": {"notes": ["Its formation energy is from distorted bcc Eu (space group Cmme, antiferromagnetic in r²SCAN), ω-Ti (space group P6/mmm, lower in r²SCAN than its usual form) and O₂ molecules."]}}, {"method": "r²SCAN", "program": "VASP 6.6.1", "values": {"formation energy": -3.466, "cohesive energy": 6.53}, "magnetic_order": "antiferromagnetic, undecided", "notes_on_the_results": {"notes": ["Its formation energy is from distorted bcc Eu (space group Cmme, antiferromagnetic in r²SCAN), ω-Ti (space group P6/mmm, lower in r²SCAN than its usual form) and O₂ molecules."]}}, {"method": "r²SCAN+D3", "program": "our DFT code", "values": {"formation energy": -3.5}, "magnetic_order": "antiferromagnetic", "vCPU_hours": 0.34, "longest_run": "Our DFT code, r²SCAN+D3 single point (20 atoms, 108 k-points, spin-polarised, light settings): 25 s on 4 vCPUs (Intel Xeon)"}, {"method": "r²SCAN+D4", "program": "our DFT code", "values": {"formation energy": -3.514}, "magnetic_order": "antiferromagnetic", "vCPU_hours": 0.34, "longest_run": "Our DFT code, r²SCAN+D4 single point (20 atoms, 108 k-points, spin-polarised, light settings): 15 s on 4 vCPUs (Intel Xeon)"}, {"method": "r²SCAN+rVV10", "program": "our DFT code", "values": {"formation energy": -3.531, "cohesive energy": 6.7}, "magnetic_order": "antiferromagnetic", "vCPU_hours": 0.44, "longest_run": "Our DFT code, r²SCAN+rVV10 single point with band energies (10 atoms, 9×9×9 k-mesh, bands at 232 k-points, spin-polarised): 18 s on 16 vCPUs (Intel Xeon)", "notes_on_the_results": {"notes": ["Its formation energy is from distorted bcc Eu (space group Cmme, antiferromagnetic in r²SCAN+rVV10), ω-Ti (space group P6/mmm, lower in r²SCAN+rVV10 than its usual form) and O₂ molecules."]}}], "hybrid functionals": [{"method": "B3LYP", "program": "our DFT code", "values": {}, "magnetic_order": "antiferromagnetic", "vCPU_hours": 2.2, "longest_run": "Our DFT code, B3LYP relaxation (10 atoms, 128 k-points, spin-polarised, 5 steps): 71 s on 16 vCPUs (AMD EPYC)", "notes_on_the_results": {"notes": ["Its formation energy is from distorted bcc Eu (space group Cmme, antiferromagnetic in the lowest state that our search found in B3LYP), hcp Ti (space group P6_3/mmc) and O₂ molecules."]}}, {"method": "HSE06", "program": "our DFT code", "values": {"formation energy": -3.249}, "magnetic_order": "antiferromagnetic, undecided", "vCPU_hours": 2.0, "longest_run": "Our DFT code, HSE06 single point (10 atoms, 128 k-points, spin-polarised): 48 s on 16 vCPUs (Intel Xeon)", "notes_on_the_results": {"notes": ["Its formation energy is from distorted bcc Eu (space group Cmme, antiferromagnetic in the lowest state that our search found in HSE06), ω-Ti (space group P6/mmm, ferrimagnetic in the lowest state that our search found in HSE06, unlike the real metal; HSE06 puts this form 38 meV per atom lower than hcp Ti) and O₂ molecules."]}}, {"method": "HSE06+D3", "program": "our DFT code", "values": {"formation energy": -3.364}, "magnetic_order": "antiferromagnetic, undecided", "vCPU_hours": 2.1, "longest_run": "Our DFT code, HSE06+D3 relaxation (10 atoms, 128 k-points, spin-polarised, 5 steps): 1.7 min on 16 vCPUs (AMD EPYC)", "notes_on_the_results": {"notes": ["Its formation energy is from distorted bcc Eu (space group Cmme, antiferromagnetic in the lowest state that our search found in HSE06+D3), ω-Ti (space group P6/mmm, ferrimagnetic in the lowest state that our search found in HSE06+D3, unlike the real metal; HSE06+D3 puts this form 37 meV per atom lower than hcp Ti) and O₂ molecules."]}}, {"method": "HSEsol", "program": "our DFT code", "values": {"formation energy": -3.373}, "magnetic_order": "antiferromagnetic", "vCPU_hours": 3.2, "longest_run": "Our DFT code, HSEsol relaxation (10 atoms, 128 k-points, spin-polarised, 4 steps): 1.8 min on 16 vCPUs (AMD EPYC)", "notes_on_the_results": {"notes": ["Its formation energy is from distorted bcc Eu (space group Cmme, antiferromagnetic in the lowest state that our search found in HSEsol), ω-Ti (space group P6/mmm, ferrimagnetic in the lowest state that our search found in HSEsol, unlike the real metal; HSEsol puts this form 27 meV per atom lower than hcp Ti) and O₂ molecules."]}}, {"method": "PBE0", "program": "our DFT code", "values": {}, "magnetic_order": "antiferromagnetic, undecided", "vCPU_hours": 2.2, "longest_run": "Our DFT code, PBE0 relaxation (10 atoms, 128 k-points, spin-polarised, 4 steps): 87 s on 16 vCPUs (AMD EPYC)", "notes_on_the_results": {"notes": ["Its formation energy is from distorted bcc Eu (space group Cmme, antiferromagnetic in the lowest state that our search found in PBE0), ω-Ti (space group P6/mmm; PBE0 puts this form 12 meV per atom lower than hcp Ti) and O₂ molecules."]}}, {"method": "r²SCAN0", "program": "our DFT code", "values": {}, "magnetic_order": "antiferromagnetic, undecided", "vCPU_hours": 1.8, "longest_run": "Our DFT code, r²SCAN0 relaxation (10 atoms, 128 k-points, spin-polarised, 5 steps): 79 s on 16 vCPUs (AMD EPYC)", "notes_on_the_results": {"notes": ["Its formation energy is from distorted bcc Eu (space group Cmme, antiferromagnetic in the lowest state that our search found in r²SCAN0), ω-Ti (space group P6/mmm; r²SCAN0 puts this form 25 meV per atom lower than hcp Ti) and O₂ molecules."]}}, {"method": "r²SCANh", "program": "our DFT code", "values": {}, "magnetic_order": "antiferromagnetic, undecided", "vCPU_hours": 3.0, "longest_run": "Our DFT code, r²SCANh single point (10 atoms, 128 k-points, spin-polarised): 2.1 min on 16 vCPUs (AMD EPYC)", "notes_on_the_results": {"notes": ["Its formation energy is from distorted bcc Eu (space group Cmme, antiferromagnetic in the lowest state that our search found in r²SCANh), hcp Ti (space group P6_3/mmc) and O₂ molecules."]}}]}, "without_a_value": [{"methods": ["AM05 in VASP"], "why": "It ran, and gave no value of this that we count. Its report says: Elemental O couldn't be calculated in AM05, so there is no formation energy."}, {"methods": ["r²SCAN in ABINIT"], "why": "It ran, and gave no value of this that we count."}, {"methods": ["SCAN in VASP"], "why": "Our set-up doesn't run it."}, {"methods": ["revTPSS in VASP"], "why": "Our set-up doesn't run it."}, {"methods": ["MS2 in VASP"], "why": "Our set-up doesn't run it."}, {"methods": ["r²SCAN-L in VASP"], "why": "Our set-up doesn't run it."}, {"methods": ["OFR2 in VASP"], "why": "Our set-up doesn't run it."}]}